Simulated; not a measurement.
{"formula": "Bi2ZnB2O7", "space_group": "Pba2", "property": "the elastic constants, and the bulk, shear and Young's moduli", "method": {"name": "small strains, starting from the crystal as relaxed in optB88-vdW", "program": "VASP 6.6.1", "run_in": "optB88-vdW", "as_run": ["VASP strained the relaxed crystal, in optB88-vdW."], "in_general": "The cell is strained slightly along each independent direction, its atoms are relaxed, and the elastic constants are read from the stresses, in the ground state's own method and magnetic order. The moduli are Hill's means for a dense polycrystal at 0 K. They say how a perfect crystal gives at first, and nothing of when it yields or breaks. Our DFT code, VASP or ABINIT gives the forces and stresses, and our own scripts fit the constants to them. Outside our DFT code they also relax the atoms, and they correct VASP's stress for its cutoff."}, "notes": ["VASP strained the relaxed crystal, in optB88-vdW."], "structure": {"cell": {"a": 10.887, "b": 11.017, "c": 4.938}, "sites": [["Bi", "4c", 0.0136, 0.1856, 0], ["Bi", "4c", 0.1787, 0.5289, -0.0025], ["Zn", "4c", 0.241, 0.2576, 0.5106], ["B", "4c", 0.014, 0.6275, 0.4546], ["B", "4c", 0.1158, 0.978, 0.5002], ["O", "2a", 0, 0, 0.625], ["O", "2b", 0, 0.5, 0.3607], ["O", "4c", 0.0194, 0.6395, 0.7503], ["O", "4c", 0.0876, 0.2985, 0.3304], ["O", "4c", 0.129, 0.6738, 0.3123], ["O", "4c", 0.1342, 0.0169, 0.2425], ["O", "4c", 0.1968, 0.9138, 0.6532], ["O", "4c", 0.2, 0.1725, 0.843]], "relaxed_in": "optB88-vdW", "starting_structure": "a measured one from the Crystallography Open Database"}, "values": {"bulk_modulus_in_GPa": 102, "shear_modulus_in_GPa": 46, "Young's_modulus_in_GPa": 120}, "notes_on_the_results": {"notes": ["Elastic constants in GPa (atoms relaxed under strains of about 1%, x along a and y in the plane of a and b): C₁₁ = 169, C₁₂ = 68.2, C₁₃ = 69.2, C₂₂ = 132, C₂₃ = 87.2, C₃₃ = 170, C₄₄ = 55.7, C₅₅ = 53.7, C₆₆ = 45.4.", "A polycrystal, by Hill's mean: bulk modulus 102 GPa, shear modulus 46.2 GPa, Young's modulus 120 GPa, Poisson's ratio 0.30."]}, "run_times": {"this_calculation": ["The learned potential PET-OMat, finite-difference Hessian to precondition DFT's relaxation, 7 runs (48 atoms): 18 to 39 s each on 4 vCPUs (AMD EPYC), summing to 4.1 min.", "VASP, optB88-vdW relaxation in a fixed cell for the elastic constants, 7 runs (48 atoms, 32 k-points): from 11 min (2 steps) to 35 min (5 steps) on 32 vCPUs, summing to 2.8 h.", "Together these used 89 vCPU-hours."]}}